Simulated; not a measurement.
{"formula": "SrSeO4", "space_group": "Cmce", "property": "elastic stiffness", "method": {"name": "r²SCAN, from the stresses under strains of about 1% with the atoms relaxed, at 0 K", "program": "dft", "known_error": "In our tests of r²SCAN on semiconductors and insulators without moments, the bulk modulus was typically 6% from the measured one (167 crystals), and the shear modulus 4%, mostly too high (57)."}, "notes": ["The constants are the independent ones, in Voigt's notation, with x along a and y in the plane of a and b.", "The first three moduli are a polycrystal's, as Hill's means of Reuss's and Voigt's bounds, and they give the sound speeds and the Debye temperature. The hydrostatic bulk modulus is a single crystal's, in the limit of zero pressure. The minimum conductivity is Cahill's estimate of what vibrations alone would carry in the same solid fully disordered, at high temperature, and isn't the crystal's.", "An elastically stable crystal can still have unstable vibrations.", "The remaining notes are on the crystal's structure and ground state.", "The gap in r²SCAN is typically 20 to 30% too narrow, by our tests."], "caution": "Some of these results are doubtful; see the notes after them.", "structure": {"cell": {"a": 7.519, "b": 14.977, "c": 6.644}, "sites": [["Sr", "8f", 0, 0.1268, 0.1165], ["Se", "8f", 0, 0.1221, 0.6157], ["O", "8f", 0, 0.039, 0.7771], ["O", "8f", 0, 0.2131, 0.7551], ["O", "16g", 0.1729, 0.1203, 0.464]], "relaxed_in": "r²SCAN", "starting_structure": "a guess, made by putting other elements into another crystal's structure, and relaxing or resizing it with learned potentials"}, "values": {"bulk_modulus_GPa": 59.1, "shear_modulus_GPa": 21.6, "young_modulus_GPa": 57.8, "poisson_ratio": 0.34, "elastically_stable": true, "elastic_constants_GPa": {"C11": 126, "C12": 11.9, "C13": 35.0, "C22": 113, "C23": 30.1, "C33": 147, "C44": 21.6, "C55": 26.2, "C66": 3.5}, "density_g_per_cm3": 4.09, "hydrostatic_bulk_modulus_GPa": 58.2, "bulk_modulus_bounds_GPa": [58.2, 60.1], "shear_modulus_bounds_GPa": [12.3, 30.9], "universal_anisotropy_index": 7.6, "bulk_over_shear_modulus": 2.73, "young_moduli_along_x_y_z_GPa": [118, 107, 131], "linear_compressibilities_along_x_y_z_per_TPa": [6.16, 7.14, 3.88], "longitudinal_sound_speed_km_per_s": 4.64, "transverse_sound_speed_km_per_s": 2.3, "mean_sound_speed_km_per_s": 2.58, "debye_temperature_K": 307, "minimum_lattice_thermal_conductivity_W_per_m_K": 0.82}, "measured": ["Measured on SrSeO4 (P21/c): density 4.25 g/cm³.", "Measured on SrSeO4 (orthorhombic): density 4.23 g/cm³."], "ground_state": {"method": "r²SCAN", "program": "dft", "energy_above_hull_meV_per_atom": 21, "magnetic_order": "none"}, "notes_on_the_results": {"notes": ["The crystal is so anisotropic that its polycrystal's shear modulus, and what follows from that, is only a rough guide.", "The remaining notes are on the crystal's structure and ground state.", "The crystal lies 21 meV per atom above another structure of this formula, a measured one (COD 9014342) in space group P2_1/c."]}, "run_times": {"this_property": ["r²SCAN relaxation in a fixed cell for the elastic constants, 7 runs (24 atoms, 48 k-points): from 9 s to 34 s (both of those: 5 steps) on 16 vCPUs, summing to 96 s."]}}